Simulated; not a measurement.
{"formula": "Ti3O5(OH)2", "space_group": "C2/m", "property": "a U for most anions' p and metals' d shells, and the gap", "method": {"name": "ACBN0, starting from the crystal as relaxed in r²SCAN+rVV10", "program": "Octopus 16.4; Quantum ESPRESSO 7.5", "run_in": "PBEsol+U by ACBN0", "as_run": ["Octopus calculated a U, less its J, for each shell below, from its own orbitals and occupations by ACBN0, self-consistently in PBEsol, without spin or spin–orbit coupling and with no atom moved."], "by_quantity": ["band gap: PBEsol with ACBN0's U's"], "in_general": "ACBN0 gives most anions' p shells and most metals' filled or filling d shells a U, from their Hartree–Fock energy, self-consistently in PBEsol without spin–orbit coupling. Its orbitals aren't orthogonalised, which can change gaps by 1 eV. A magnet starts from its ground state's order, and its orbitals' states aren't searched. On 67 crystals, four magnetic, our tests missed measured gaps by 0.5 eV on average, and by up to 2.4. Octopus calculates the U's and the bands, and Quantum ESPRESSO checks the gap with the same U's. Our own scripts read the gaps from them."}, "notes": ["Octopus calculated a U, less its J, for each shell below, from its own orbitals and occupations by ACBN0, self-consistently in PBEsol, without spin or spin–orbit coupling and with no atom moved.", "The band edges were sought on the k-mesh, and at the ground state's own edges and nearest valleys."], "values": {"band_gap_by_ACBN0_in_eV": 3.98, "mean_U_of_the_most_electronegative_anion's_p_shell_by_ACBN0_in_eV": 8.4}, "structure": {"cell": {"a": 15.793, "b": 3.724, "c": 9.412, "beta": 98.29}, "sites": [["Ti", "4i", 0.1229, 0, 0.349], ["Ti", "4i", 0.1736, 0, 0.0172], ["Ti", "4i", 0.2286, 0, 0.7162], ["O", "4i", 0.0131, 0, 0.3581], ["O", "4i", 0.0779, 0, 0.1165], ["O", "4i", 0.133, 0, 0.8322], ["O", "4i", 0.1695, 0, 0.545], ["O", "4i", 0.2393, 0, 0.244], ["O", "4i", 0.2936, 0, 0.9545], ["O", "4i", 0.3467, 0, 0.6699], ["H", "4i", 0.0163, 0, 0.104], ["H", "4i", 0.044, 0, 0.6983]], "relaxed_in": "r²SCAN+rVV10", "starting_structure": "a calculated one from the Materials Project"}, "notes_on_the_results": {"notes": ["Hubbard U: Ti1 3d 0.53, Ti2 3d 0.61, Ti3 3d 0.62, O1 2p 8.07, O2 2p 8.69, O3 2p 8.19, O4 2p 8.04, O5 2p 8.53, O6 2p 8.72 and O7 2p 8.25 eV. No other shell gets one. A state counts towards a U by its share on that shell, so the U is smaller, often by half, where the shell's band mixes with another.", "Band gap: those U's give 3.98 eV (Quantum ESPRESSO, which checks it, gives 3.98 eV). It is indirect, and the least direct one is 4.03 eV. In plain PBEsol, on the same structure, the gap is 3.16 eV."]}, "run_times": {"this_calculation": ["Octopus, PBEsol ACBN0 self-consistent DFT+U ground state with a second run without U (24 atoms, 16 k-points, 60×22×48 real-space grid): 50 min on 16 vCPUs (AMD EPYC)."]}}